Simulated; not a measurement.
{"formula": "Ce4TiO4Se4", "space_group": "C2/m", "property": "orbital make-up of the electronic states", "method": {"name": "r²SCAN, with Löwdin's projections of the states", "program": "our DFT code", "known_error": "In our tests on 61 crystals, our DFT code and VASP agreed within 0.05 eV on a centre and 1 point on a share nine times in ten, but another choice of orbitals often changes a share by 10 to 60% of itself, and typically moves a centre by 0.1 eV, or by 0.3 for an early metal's d and 0.7 for a metal's p."}, "notes": ["Our DFT code projects the states on free atoms' orbitals, made orthogonal by Löwdin's method, and our own script averages over energy, so counts and shares are approximate.", "A shell's centre is the mean energy of the middle 80% of its filled states, over all its element's atoms, and its marks are the means around their 10% and 90% points. Its count includes its share of the bonds, so a formally empty shell has one too.", "What a shell has below the lowest energy that is counted, as in the 2s bands of N, O and F, is left out, so its count can be short.", "Energies are from the Fermi level, and states are counted down to −12 eV. A shell may have gaps between its marks, so its centre is a mean and needn't be a level. Weight in a distant band can pull a mark far out, and the centre too.", "Densities of states are of both spins, and are converged to about 5%, except beside narrow peaks and in dips. Those at the Fermi level are averaged over about 0.1 eV, so beside a steep edge they take in its tail.", "Most metals' empty p shells aren't projected on, so their neighbours' counts and shares take in part of that weight.", "The d shell of Ce is wide enough to take in part of the neighbours' states, so its weight in the filled states and at the Fermi level can be too high.", "These states are calculated without spin–orbit coupling, which would split Ce 4f and Se 4p.", "The remaining notes are on the crystal's structure and ground state.", "r²SCAN leaves the 4f electron of trivalent Ce at the Fermi level, which can make an insulator a metal. A partly filled 4f shell has several states in r²SCAN, and a calculation can end in one that is up to 0.1 eV per atom above the lowest.", "r²SCAN can give a metal moments that are too large, or that the real one lacks, and can choose the wrong order."], "caution": "The crystal's structure or ground state is in some doubt; see the notes after the results.", "structure": {"cell": {"a": 16.34, "b": 3.872, "c": 9.854, "beta": 118.34}, "sites": [["Ce", "4i", 0.2225, 0, 0.3197], ["Ce", "4i", 0.4763, 0, 0.6718], ["Ti", "2a", 0, 0, 0], ["O", "4i", 0.0502, 0, 0.2199], ["O", "4i", 0.3173, 0, 0.5906], ["Se", "4i", 0.1167, 0, 0.6286], ["Se", "4i", 0.381, 0, 0.9796]], "relaxed_in": "r²SCAN", "starting_structure": "a calculated one, made by putting other elements into a structure from the Materials Project or the Crystallography Open Database and relaxing it with the learned potential PET-OMat"}, "values": {"filled_shells": {"Ce 5d": {"electrons_per_atom": 1.3, "centre_eV": -4.34, "lower_mark_eV": -5.7, "upper_mark_eV": -2.2}, "Ce 4f": {"electrons_per_atom": 1.2, "centre_eV": -0.59, "lower_mark_eV": -3.9, "upper_mark_eV": 0.0}, "Ti 3d": {"electrons_per_atom": 2.3, "centre_eV": -3.69, "lower_mark_eV": -6.0, "upper_mark_eV": -0.6}, "O 2p": {"electrons_per_atom": 4.7, "centre_eV": -4.89, "lower_mark_eV": -5.9, "upper_mark_eV": -3.3}, "Se 4p": {"electrons_per_atom": 4.6, "centre_eV": -2.8, "lower_mark_eV": -4.3, "upper_mark_eV": -1.7}}, "states_at_the_fermi_level_per_eV_per_atom": 0.78, "mean_states_per_eV_per_atom_in_ranges_from_the_fermi_level": {"−1.5 to 0 eV": 0.24, "−0.3 to 0 eV": 0.96, "0 to 0.3 eV": 0.26, "0 to 1.5 eV": 1.17}, "shares_at_the_fermi_level_percent": {"Ce 4f": 90, "Ti 3d": 5, "Se 4p": 2, "Ce 5d": 1, "O 2p": 1}, "states_at_the_fermi_level_per_eV_per_atom_of_its_element": {"Ce 5d": 0.027, "Ce 4f": 2.28, "Ti 3d": 0.54, "O 2p": 0.017, "Se 4p": 0.063}}, "ground_state": {"method": "r²SCAN", "program": "our DFT code", "energy_above_hull_meV_per_atom": 0, "magnetic_order": "ferromagnetic", "kind_of_order_is_decided_in_this_method": false}, "notes_on_the_results": {"notes": ["Within 1.5 eV of the Fermi level the density of states, per eV and atom and averaged over about 0.1 eV, is highest (3.74) at the upper end of that range. Unaveraged, it is under 0.002, as in a gap or a very light band, from about −1.25 to −0.70 eV.", "The remaining notes are on the crystal's structure and ground state.", "The magnetic order is undecided, since the lowest states are too close to rank with confidence."]}, "run_times": {"this_property": ["Our DFT code, r²SCAN single point with density of states, with its SCF unconverged (13 atoms, 10×10×10 k-mesh, 18×18×18 k-mesh for the density of states, spin-polarised): 9.0 min on 16 vCPUs (AMD EPYC).", "Our DFT code, r²SCAN single point with density of states (13 atoms, 10×10×10 k-mesh, 18×18×18 k-mesh for the density of states, spin-polarised): 46 min on 32 vCPUs (Intel Xeon).", "Together these used 27 vCPU-hours."]}}